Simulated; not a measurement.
{"fragment": "cyclo[CH2CH2CHCHCH]", "formula": "C5H7", "face": "Mo₃Si(110)", "about": "Part of a network of reactions for the thermal atomic layer deposition of Mo3Si on itself. The slab was cut from the crystal at rev-vdW-DF2's lattice (a = 4.891 Å), and is 6.7 Å thick, with its lowest 44% of atoms held and Si outermost. In rev-vdW-DF2 it had the lowest surface energy of 15 endings of 5 low-index faces that aren't polar, each in its smallest cell, at chemical potentials midway between those of the film's equilibria with its two neighbouring solids. In rev-vdW-DF2's tests of this slab with Cl, CO and an adatom, a finer k-mesh than the energies' moved an energy of adsorption by up to 0.008 eV (0.5%), a wider cell (where the site was the same) by 0.005 eV (0.3%), and more held layers by 0.05 eV (3.1%), where the percentages are of those energies' mean size.", "method": "Plane-wave PAW DFT. rev-vdW-DF2 made the structures and vibrations, from starts that learned potentials proposed, and r²SCAN+rVV10, optB88-vdW and RPBE are single points on those structures. optB88-vdW is close kin to rev-vdW-DF2, so their agreement shows little, and RPBE has no dispersion, so it binds large fragments too weakly. A star marks what is adsorbed. Each fragment is alone in its cell on a clean face, where a film that grows is crowded and rough. Energies are electronic, with no zero-point energy unless they say so. The slab is Mo48Si24, with its lowest 32 atoms held, in a cell of 1.35 nm² by 25 Å, with a dipole correction. Its k-mesh is 2×2 shifted for structures and 3×3 shifted for energies, which are extrapolated from a Gaussian smearing of 0.2 eV. Each energy had a search for lower electronic states. rev-vdW-DF2's also tested for a magnet, and the other methods have spin only where it found one. Free molecules and solids were relaxed in rev-vdW-DF2 too, in cells and meshes of their own, and each method has one cutoff for them and the slab. Atoms count as bonded within 1.22 times the sum of their covalent radii plus 0.1 Å, and hollows of different stacking aren't told apart. Wavenumbers are with the slab held still, so by the reduced mass the stretch of a bond to one of its atoms is too low, by up to about half where that atom is much the lighter.", "search": "The learned potential PET-MAD relaxed 112 starts, which were made by docking it at random sites. It then tried 96 changes to the lowest. Another learned potential relaxed 144 more starts. DFT relaxed 4 of the proposed structures.", "known_errors": ["Against 9 binding energies of H, O and small molecules on Ru, Rh and Ir, derived from measurements, the mean absolute error was 0.33 eV (29% of the mean size) in rev-vdW-DF2, 0.49 (43%) in r²SCAN+rVV10, 0.33 (29%) in optB88-vdW and 0.29 (25%) in RPBE. In rev-vdW-DF2, all of them were too strong. RPBE's error is mostly that of NH₃ and two alkanes, which it binds too weakly or not at all. In rev-vdW-DF2, 7 differences between them of over 0.2 eV (0.61 on average) were 25% off, and 100% had the right sign. So rev-vdW-DF2 missed our pass mark (0.2 eV and 25%, with differences under 50% off and 85% right in sign). Trends between faces are barely tested. No measured case had a halogen, a precursor or a large ligand, or was on Mo or a compound.", "A random 75 early fragments were searched again, about three times as hard and from another seed. In rev-vdW-DF2 that found a state over 0.1 eV lower (3% of a mean formation energy) in 6 of them, by at most 0.8 eV. The larger ones among them had had about 50 to 65 starts on PET-MAD, where later ones have 112."], "first_starts_that_became_something_else_on_PET-MAD": {"[CH]1[CH]2[CH2][CH2][CH]12*": 2}, "formation_energy_eV": {"reaction": "5 CH4(g) → cyclo[CH2CH2CHCHCH]* + 6.5 H2(g)", "rev-vdW-DF2": 4.31, "r²SCAN+rVV10": 4.92, "optB88-vdW": 4.29, "RPBE": 5.87, "range": "1.58 eV, 33% of their mean size (0.63 eV without RPBE)", "signs": "agree"}, "in_rev-vdW-DF2": {"bonded": "C to 1 Mo; C to 1 Si", "bonds_to_the_slab_Å": {"C1–Mo(s)": [2.66], "C3–Si(s)": [1.95]}, "own_bonds_Å": {"C1–C3": 1.5, "C3–C5": 1.54, "C5–C8": 1.55, "C1–C11": 1.37, "C8–C11": 1.51}, "bader_charge_e": -0.6, "bader_charges_e": {"C1": -0.14, "C3": -0.56, "C5": 0.04, "C8": 0.03, "C11": -0.1}, "work_function_eV": {"clean": 4.7, "with_it": 4.26}, "d_band_centre_of_the_bonded_atoms_when_clean_eV": -0.28, "largest_move_of_a_slab_atom_Å": 0.15, "poses_and_their_eV_above_it_on_the_structures_mesh": [["C to 1 Mo; C to 1 Si", 0.0], ["C to 1 Mo (×2); C to 1 Si", 0.08], ["C to 1 Si", 0.19], ["C to 1 Si", 0.21]], "structure_Å": "C1 0.00 0.00 1.92; H2 -0.05 1.06 1.65; C3 1.29 -0.77 1.98; H4 2.16 -0.17 2.27; C5 0.96 -1.94 2.94; H6 1.47 -2.88 2.66; H7 1.30 -1.68 3.95; C8 -0.58 -2.07 2.91; H9 -0.92 -2.94 2.31; H10 -1.01 -2.23 3.92; C11 -1.06 -0.76 2.34; H12 -2.07 -0.39 2.45; Mo(s) -1.03 -0.44 -0.49; Si(s) 1.46 -1.27 0.11"}, "run_times": ["a search for a fragment's poses with the learned potential PET-MAD (84 atoms): 662 s on 16 vCPUs (Intel Xeon).", "relaxations with a learned potential, and not DFT (84 atoms): 18 s on one shared H100.", "rev-vdW-DF2 relaxation of a slab, 5 runs (72 to 84 atoms): 31 to 348 s each on 16 vCPUs (AMD EPYC, Intel Xeon).", "rev-vdW-DF2 single point on a slab, with a search for lower electronic states, 4 runs (72 to 84 atoms): 15 to 369 s each on 16 vCPUs (AMD EPYC).", "r²SCAN+rVV10 single point on a slab, with a search for lower electronic states, 2 runs (72 to 84 atoms): 108 to 210 s each on 16 vCPUs (AMD EPYC, Intel Xeon).", "optB88-vdW single point on a slab, with a search for lower electronic states, 2 runs (72 to 84 atoms): 43 to 48 s each on 16 vCPUs (AMD EPYC).", "RPBE single point on a slab, with a search for lower electronic states, 2 runs (72 to 84 atoms): 35 to 66 s each on 16 vCPUs (AMD EPYC, Intel Xeon).", "rev-vdW-DF2 force constants of an adsorbate by finite differences in the DFT code, 2 runs (84 atoms): 546 to 736 s each on 16 vCPUs (AMD EPYC)."]}